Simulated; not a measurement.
{"formula": "CeIr2Si2", "space_group": "I4/mmm", "property": "surface energy and work function", "of": {"face": "(0 0 1)", "terminations": ["Ce, with Si at 1.26 Å beneath it as cut", "Si, with 2 Ir at 1.27 Å beneath it as cut"]}, "method": {"name": "r²SCAN on a slab", "program": "dft", "known_error": "In our r²SCAN tests on four faces of Fe and Ni, work functions were 0.25 to 1.0 eV too low, and Fe's mean surface energy matched measurement; other magnets' are untested."}, "notes": ["The slab was started in the crystal's magnetic order, and no other was tried at the face.", "Its f electrons can settle in other orbitals than the crystal's, which isn't checked directly. In our tests that moved a metal's surface energy by about 0.1 J/m², and made an oxide's far too high.", "The surface stress is rough: in our test on one face of a metal, it went from 0.8 to 1.9 N/m with the mesh and the thickness.", "The moments are sizes, for each element's outermost atoms, however deep those lie. Each is within a sphere whose radius is about 0.4 of its atom's shortest bond, so a change in that bond at the face changes the value by that alone.", "The cut breaks 23.8 Ce–Ir (3.25 to 3.26 Å), 23.8 Ce–Si (3.16 Å) and 6.0 Si–Si (2.52 Å) bonds per nm², for the two new faces together.", "The slab's two sides differ, so its energy and stress are their means, and any pair of numbers is in the order of the terminations.", "The slab is bare and stoichiometric. A learned potential (PET-OMat) chose its cut and starting positions, from which r²SCAN relaxed it, with its middle held. A reconstruction may have been missed, and no other thickness was tried.", "The values leave out spin–orbit coupling.", "The remaining notes are on the crystal's structure and ground state.", "r²SCAN leaves the 4f electron of trivalent Ce at the Fermi level, which can make an insulator a metal. A partly filled 4f shell has several states in r²SCAN, and a calculation can end in one that is up to 0.1 eV per atom above the lowest.", "r²SCAN can give a metal moments that are too large, or that the real one lacks, and can choose the wrong order."], "structure": {"cell": {"a": 4.098, "c": 10.125}, "sites": [["Ce", "2a", 0, 0, 0], ["Ir", "4d", 0, 0.5, 0.25], ["Si", "4e", 0, 0, 0.3753]], "relaxed_in": "r²SCAN", "starting_structure": "a measured one from the Crystallography Open Database", "slab": {"atoms": 60, "thickness_A": 15.2, "surface_cell": {"a": 8.2, "b": 9.16, "gamma": 63.4}}}, "values": {"mean_surface_energy_J_per_m2": 1.51, "work_function_eV": [2.37, 4.66], "mean_tensile_surface_stress_averaged_over_directions_N_per_m": 0.5, "outer_atoms_move_out_from_slab_middle_A": [{"Ce": -0.16}, {"Si": -0.13}], "moment_within_spheres_of_topmost_atoms_μB": [{"Ce": 1.01}, {"Ce": 0.85}], "their_moment_within_spheres_in_the_crystal_μB": [{"Ce": 0.76}, {"Ce": 0.76}]}, "ground_state": {"method": "r²SCAN", "program": "dft", "energy_above_hull_meV_per_atom": 0, "magnetic_order": "antiferromagnetic"}, "notes_on_the_results": {"notes": ["Another cut of this face gives 1.59 J/m²."]}, "run_times": {"this_property": ["The learned potential PET-OMat, first guess at the structure, which DFT may not use (20 atoms): 9 s on 4 vCPUs (AMD EPYC).", "The learned potential PET-OMat, screening and relaxations of candidate slabs, 4 runs: from 46 s (at most 129 atoms, 3 faces) to 1.7 min (at most 96 atoms, 7 faces) on 16 vCPUs, summing to 4.8 min.", "r²SCAN relaxation in a fixed cell, 6 runs (spin-polarised, cell with vacuum): from 2.1 min (60 atoms, 20 k-points, 5 steps) to 8.6 min (40 atoms, 35 k-points, 5 steps) on 16 vCPUs, summing to 26 min.", "r²SCAN single point, 9 runs (spin-polarised): from 2.4 min (40 atoms, 49 k-points, cell with vacuum) to 35 min (60 atoms, 42 k-points, cell with vacuum) on 16 vCPUs, summing to 90 min.", "Together these used 32 vCPU-hours.", "These runs were for 6 cuts of its faces together."]}}